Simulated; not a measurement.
{"formula": "Ba2MgB6O12", "space_group": "R-3", "property": "point defect", "of": {"defect": "Li on Mg's site"}, "method": {"name": "DD-RSH-CAM supercell at one k-point, with the atoms held where r²SCAN left them after a search in PBEsol, and corrected for its size", "program": "VASP 6.6.1, with our DFT code for the band gap and the permittivities, and pydefect 0.10.1 for the correction", "known_error": "Four deep acceptors' levels were 0.4 to 1.2 eV deeper than measured."}, "notes": ["Charges from +1 to −1 were calculated, in a supercell of 84 atoms whose images lie 9.9 Å apart. There, at one mean-value k-point, away from Γ, VASP relaxed eight defect structures with PBEsol, and then, with r²SCAN, the best at each charge that the defect held. A relaxation stops, often at its first step in the second functional, once it is predicted to gain under 4 meV more in the first or 8 meV in the second, and that gain is counted. One that runs out of steps may have up to 50 meV left. The size correction (after Kumagai and Oba) uses a static permittivity of 6.5 to 7.8 by axis.", "Only the nearest neighbours are listed, so longer bonds may be left out.", "In our tests on nine oxides of Zn, Cd or main-group metals, DD-RSH-CAM's gap was always wider than the measured one, by 0.7 eV on average. So this gap may be too wide, and levels may lie nearer one edge or both than is given.", "The remaining notes are on the crystal's structure and ground state.", "The gap in r²SCAN is typically 20 to 30% too narrow, by our tests."], "caution": "Some of these results are doubtful; see the notes after them.", "structure": {"cell": {"a": 7.079, "c": 16.611}, "sites": [["Ba", "6c", 0, 0, 0.2114], ["Mg", "3a", 0, 0, 0], ["B", "18f", 0.0563, 0.2245, 0.5885], ["O", "18f", 0.005, 0.7674, 0.0794], ["O", "18f", 0.0534, 0.2153, 0.4113]], "relaxed_in": "r²SCAN", "starting_structure": "a measured one from the Crystallography Open Database"}, "values": {"host_band_gap_eV": 9.47, "stable_charges": [0, -1], "further_charges_may_be_stable": true, "transition_levels": [{"charges": "0/-1", "above_valence_band_eV": 2.67, "below_conduction_band_eV": 6.8}]}, "ground_state": {"method": "r²SCAN", "program": "our DFT code", "energy_above_hull_meV_per_atom": 0, "magnetic_order": "none"}, "notes_on_the_results": {"notes": ["VASP then ran DD-RSH-CAM on three of the defect's structures and on the perfect cell, with the atoms held. Those are the states that were stable in r²SCAN or might become so, and the hybrid hasn't tested any other charge. The valence-band top is the perfect cell's highest level, moved by r²SCAN's step from its k-point to the true top, and the gap of 9.5 eV is DD-RSH-CAM's by our DFT code. DD-RSH-CAM's share of exact exchange falls from 100% at short range to 35% at long range, which is the inverse of the crystal's electronic permittivity, and is half way between at 0.3 Å.", "As the Fermi level rises through the gap, the defect's charge goes from 0 to −1. (0/−1) lies 2.67 eV above the valence-band top and 6.80 eV below the conduction-band bottom. No positive state was found to be stable in the gap (but no starting structure put a second hole into the first one's distortion).", "Counting from the valence-band top, the study from r²SCAN's energies, in HSE06's gap of 7.2 eV, has (0/−1) at 1.71 eV. That puts (0/−1) 5.48 eV below HSE06's conduction-band bottom. That study's energy at a charge of 0 isn't plain r²SCAN's, whose self-interaction tends to spread a carrier. The trapped hole's energy is taken from its orbital, as calculated in the same structure without that carrier.", "At a charge of −1, it has 6 O at 2.22 to 2.25 Å, where Mg had 6 O at 2.12 Å. At a charge of 0, with one unpaired electron and 87% of the atoms' spin on one O, it has 6 O at 2.02 to 2.38 Å, where Mg had 6 O at 2.12 Å, and lies 0.3 Å off the site.", "At a charge of 0, DD-RSH-CAM leaves a force of 1.3 eV/Å, net of any in the perfect cell, on an atom, so that state might gain up to some tenths of an eV by relaxing. With self-interaction taken out, the study in r²SCAN traps a hole 1.71 eV from the valence-band top, at a charge of 0. Methods can differ by half an eV or more on such a carrier, even on one structure."]}, "run_times": {"this_property": ["Our DFT code, r²SCAN DFPT permittivity and Born charges with their ground state (21 atoms, 50 k-points, further k-points of its own for the field's response): 9 s on 16 vCPUs (AMD EPYC).", "Our DFT code, RPA@r²SCAN dielectric matrix at one q-point with its ground state (21 atoms, 4 k-points, 1,002 empty bands, 150 eV screening cutoff): 28 s on 16 vCPUs (Intel Xeon).", "Our DFT code, DD-RSH-CAM single point (21 atoms, 3×3×3 k-mesh): 28 s on 16 vCPUs (Intel Xeon).", "Our DFT code, DD-RSH-CAM's screened stand-in single point with band energies (21 atoms, 3×3×3 k-mesh, bands at 2 k-points): 33 s on 16 vCPUs (AMD EPYC).", "Our DFT code, r²SCAN single point (21 atoms, 50 k-points): 8 s on 4 vCPUs (AMD EPYC).", "Our DFT code, HSE06 single point with band energies (21 atoms, 3×3×3 k-mesh, bands at 2 k-points): 46 s on 16 vCPUs (AMD EPYC).", "Our DFT code, r²SCAN single point with band energies (21 atoms, 80 k-points, bands at 4 k-points): 15 s on 4 vCPUs (AMD EPYC).", "Our DFT code, r²SCAN DFPT Γ-point phonons, permittivity and Born charges with their ground state (21 atoms, 50 k-points, further k-points of its own for the field's response): 28 s on 16 vCPUs (AMD EPYC).", "pydefect, finite-size charge corrections, 12 runs: 2 to 4 s each on 4 vCPUs, summing to 33 s.", "Its runs, timed or not, include those on the perfect crystal, and the semilocal search for the defect's structures."]}}